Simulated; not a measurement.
{"formula": "GdFeC2", "space_group": "Amm2", "property": "altermagnetism and spin splitting", "method": {"name": "r²SCAN", "program": "dft", "known_error": "Its classing of a given order agreed with a second analysis for all 137 antiferromagnets in our tests, so it is as sure as the calculated order and structure."}, "notes": ["The remaining notes are on the crystal's structure and ground state.", "A real form can lie above another if it is made at high pressure or temperature. DFT can also misrank two forms, as r²SCAN puts rutile above anatase, and hcp Co above bcc.", "r²SCAN puts the magnetic metals Cr, Fe and Co too low in energy beside many of their compounds, so one that has been made can seem unstable, most of all where that element is among its competing phases.", "r²SCAN can give a metal moments that are too large, or that the real one lacks, and can choose the wrong order."], "caution": "The crystal's structure or ground state is in some doubt; see the notes after the results.", "structure": {"cell": {"a": 3.807, "b": 4.535, "c": 5.919}, "sites": [["Gd", "2a", 0, 0, 0], ["Fe", "2b", 0.5, 0, 0.4067], ["C", "4e", 0.5, 0.1553, 0.7169]], "relaxed_in": "r²SCAN", "starting_structure": "a calculated one from the Materials Project"}, "values": {"is_altermagnet": false, "largest_spin_moment_within_a_sphere_μB": 6.96}, "ground_state": {"method": "r²SCAN", "program": "dft", "energy_above_hull_meV_per_atom": 19, "magnetic_order": "antiferromagnetic", "kind_of_order_is_decided_in_this_method": false}, "notes_on_the_results": {"notes": ["In the calculated order, Fe spins are opposed in half of the Fe–Fe pairs at 3.73 Å and in all at 3.81 Å. In the calculated order, Gd spins are opposed in half of the Gd–Gd pairs at 3.73 Å and in all at 3.81 Å. The real crystal's pattern can be another.", "It isn't an altermagnet, since a translation takes one spin's atoms to the other's, which makes the two spins' bands the same at every k-point. None of the orders that were searched is one.", "The remaining notes are on the crystal's structure and ground state.", "Another structure of this formula, one from our own calculations in space group Cc, lies 14 meV per atom below the crystal.", "The magnetic order is undecided, since the lowest states are too close to rank with confidence.", "In its magnetic order, a distortion strains the crystal by up to 1.0% and shifts atoms by up to 0.02 Å, which is averaged out in the structure that is given."]}}